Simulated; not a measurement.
{"formula": "Na6Si3OS8", "space_group": "P2_1/c", "property": "relaxed structure and ground state", "method": {"name": "r²SCAN+D4", "program": "dft", "in_general": "The crystal is relaxed with density functional theory in a plane-wave PAW code, using r²SCAN+D4, with spin. That is r²SCAN, a meta-GGA functional, with the D4 correction for dispersion forces. DFT starts from a learned potential's guess (PET-MAD or PET-OMat) where that lies near the starting structure, and from the starting structure too where the guess goes far. A few collinear magnetic orders are tried wherever a moment survives, and the relaxation keeps the starting symmetry unless such an order lowers it. All this is at 0 K, for perfectly ordered crystals, without zero-point energy, spin–orbit coupling or a Hubbard U. D4 adds an attraction between pairs of atoms, whose strength goes by their elements, their numbers of neighbours and their estimated charges, and a term for triples. For many elements the pairs' strength can change abruptly with the number of neighbours, which put steps of up to 40 meV per atom in the energies of their measured crystals as we scaled the cells. Such steps turned up with Be, Na, Mg, K, Ca, Cr, Mn, Fe, Co, Ni, Rb, Sr, Tc, Ru, Pd, In, Sn, Cs, Ba, Eu, Re, Os, Tl and Pb, though seldom with some of them. Smaller ones, of up to about 7 meV per atom, also turned up with some of the other elements, most often Mo and W."}, "notes": ["The dispersion term of r²SCAN+D4 can change abruptly with an atom's number of neighbours. As we scaled measured crystals' cells, this put steps of up to 18 meV per atom in the energies of some with Na. We didn't check this crystal or its elements' references for such a step. One could make its cell and energy wrong."], "values": {"volume_Å3_per_atom": 21.49, "density_g_per_cm3": 2.12, "formation_energy_eV_per_atom": -1.378, "band_gap_eV": 4.15, "least_direct_gap_eV": 4.15, "magnetic_order": "none"}, "structure": {"cell": {"a": 6.755, "b": 14.256, "c": 17.381, "beta": 112.4}, "sites": [["Na", "4e", 0.0098, 0.0746, 0.0898], ["Na", "4e", 0.0701, 0.6507, 0.8612], ["Na", "4e", 0.1046, 0.1874, 0.3274], ["Na", "4e", 0.2758, 0.0619, 0.5287], ["Na", "4e", 0.3474, 0.5027, 0.2917], ["Na", "4e", 0.4579, 0.1709, 0.9872], ["Si", "4e", 0.1933, 0.6445, 0.651], ["Si", "4e", 0.3052, 0.6435, 0.1244], ["Si", "4e", 0.4854, 0.2328, 0.1745], ["O", "4e", 0.1887, 0.7429, 0.1294], ["S", "4e", 0.0854, 0.5386, 0.1225], ["S", "4e", 0.1015, 0.1145, 0.8424], ["S", "4e", 0.2045, 0.2467, 0.0702], ["S", "4e", 0.2459, 0.6769, 0.3415], ["S", "4e", 0.2882, 0.5602, 0.5734], ["S", "4e", 0.4082, 0.1411, 0.2599], ["S", "4e", 0.4194, 0.6362, 0.0295], ["S", "4e", 0.4408, 0.6273, 0.7759]], "relaxed_in": "r²SCAN+D4", "starting_structure": "a measured one from the Crystallography Open Database", "before_relaxation": {"space_group": "P2_1/c", "cell": {"a": 6.801, "b": 14.341, "c": 17.514, "beta": 112.29}, "sites": [["Na", "4e", 0.0116, 0.0765, 0.0881], ["Na", "4e", 0.0699, 0.6512, 0.8616], ["Na", "4e", 0.1075, 0.186, 0.327], ["Na", "4e", 0.2742, 0.0625, 0.5278], ["Na", "4e", 0.3455, 0.5009, 0.2918], ["Na", "4e", 0.4573, 0.1704, 0.9873], ["Si", "4e", 0.1939, 0.6462, 0.6509], ["Si", "4e", 0.3045, 0.6436, 0.1243], ["Si", "4e", 0.4916, 0.2331, 0.1772], ["O", "4e", 0.186, 0.7423, 0.1277], ["S", "4e", 0.0889, 0.539, 0.1229], ["S", "4e", 0.0972, 0.1156, 0.8424], ["S", "4e", 0.2138, 0.2475, 0.0738], ["S", "4e", 0.2456, 0.6774, 0.3407], ["S", "4e", 0.2883, 0.5613, 0.5746], ["S", "4e", 0.4139, 0.1415, 0.2609], ["S", "4e", 0.4199, 0.6358, 0.0308], ["S", "4e", 0.4365, 0.6293, 0.7738]]}}, "measured": ["The calculation began from the structure of COD 7044187 (Wu et al., Dalton Trans., 2017, doi:10.1039/C7DT03125D)."], "notes_on_the_results": {"notes": ["Relaxed Na₆Si₃OS₈: space group P2_1/c, 72 atoms in the primitive cell, 21.49 Å³ per atom, 2.12 g/cm³", "Neighbours: Na1 has 6 S at 2.78 to 3.29 Å [NaS₆ octahedron, uneven bonds, angles 67 to 103°]. Na2 has 6 S at 2.81 to 3.38 Å [1 more S at 3.95 Å]. Na3 has 1 O at 2.50 Å, 5 S at 2.78 to 3.31 Å and 2 Si at 3.24 Å. Na4 has 6 S at 2.82 to 3.33 Å and 1 Si at 3.33 Å [NaS₆ octahedron, uneven bonds, angles 65 to 102°]. Na5 has 6 S at 2.73 to 2.92 Å [NaS₆ octahedron, angles 74 to 105°]. Na6 has 5 S at 2.81 to 2.92 Å [distorted NaS₅ square pyramid]. Si1 and Si2 have 1 O at 1.64 to 1.65 Å and 3 S at 2.07 to 2.20 Å [SiOS₃ tetrahedron, angles 104 to 117°]. Si3 has 4 S at 2.07 to 2.18 Å [SiS₄ tetrahedron, angles 105 to 118°]. O has 2 Si at 1.64 and 1.65 Å (153° apart) and 1 Na at 2.50 Å. S1 and S4 have 1 Si at 2.10 Å and 5 Na at 2.78 to 2.99 Å. S2 and S7 have 1 Si at 2.07 to 2.08 Å and 5 Na at 2.73 to 3.32 Å. S3 and S5 have 1 Si at 2.07 to 2.08 Å and 4 Na at 2.78 to 2.95 Å. S6 has 2 Si at 2.18 and 2.20 Å (105° apart) and 3 Na (1 at 2.80, 1 at 2.92 and 1 at 3.29 Å). S8 has 2 Si at 2.16 and 2.19 Å (105° apart) and 3 Na (1 at 2.85, 1 at 3.33 and 1 at 3.38 Å). The shortest Si–Si distance is 3.19 Å and Na–Na 3.53 Å.", "Formation energy: −1.378 eV per atom, from bcc Na (space group Im-3m), Si (space group Fd-3m), O₂ molecules and orthorhombic S₈ (space group Fddd).", "Magnetism: no moments survive from a start with parallel spins.", "Band gap (r²SCAN+D4): 4.15 eV, direct, at the zone-boundary point k = (0.5, 0, 0). The conduction bands are as low at Γ, to within 0.01 eV. Here k is in the reciprocal axes of the conventional cell."]}, "run_times": {"this_calculation": ["The learned potential PET-MAD, first guess at the structure, which DFT may not use (72 atoms): 26 s on 4 vCPUs (AMD EPYC).", "r²SCAN+D4 single point, 2 runs (72 atoms): 26 s (8 k-points, spin-polarised) and 50 s (36 k-points) on 16 vCPUs.", "r²SCAN+D4 relaxation (72 atoms, 8 k-points, 6 steps): 58 s on 16 vCPUs (AMD EPYC).", "r²SCAN+D4 single point with band energies, 3 runs (72 atoms, 8 k-points): from 34 s (bands at 15 k-points) to 88 s (bands at 28 k-points) on 16 vCPUs, summing to 3.5 min.", "Together these used 93 vCPU-minutes."]}}